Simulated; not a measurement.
{"formula": "Na8As2Te", "space_group": "Immm", "property": "band gap", "method": {"name": "HSE06, without phonons or spin–orbit coupling, but for the values that name the coupling", "program": "dft", "known_error": "In our tests on 27 semiconductors to which it gave under 1 eV, HSE06 missed the measured gap by 0.2 eV on average."}, "notes": ["The change that spin–orbit coupling makes to the gap is from HSE06 made self-consistent with it.", "Coordinates of k are in the reciprocal axes of the conventional cell."], "values": {"band_gap_eV": 0.97, "gap_type": "indirect", "valence_top_at": "zone-boundary point k = (0, 0, 1)", "conduction_bottom_at": "Γ", "least_direct_gap_eV": 1.02, "least_direct_gap_at": "Γ", "band_gap_with_spin_orbit_eV": 0.96, "gap_type_with_spin_orbit": "indirect, but nearly direct", "least_direct_gap_with_spin_orbit_eV": 0.98}, "structure": {"cell": {"a": 4.916, "b": 7.331, "c": 14.881}, "sites": [["Na", "4g", 0, 0.2998, 0], ["Na", "4i", 0, 0, 0.1706], ["Na", "8l", 0, 0.2241, 0.3378], ["As", "4j", 0.5, 0, 0.3199], ["Te", "2b", 0, 0.5, 0.5]], "relaxed_in": "r²SCAN+rVV10", "starting_structure": "a calculated one from the Alexandria database"}, "ground_state": {"method": "r²SCAN+rVV10", "program": "dft", "energy_above_hull_meV_per_atom": 19, "band_gap_eV": 0.86, "band_gap_with_spin_orbit_eV": 0.85, "magnetic_order": "none"}, "run_times": {"this_property": ["HSE06 single point, 2 runs (11 atoms): 19 s (16 k-points) and 29 s (72 k-points) on 16 vCPUs (Intel Xeon).", "HSE06+SOC single point (11 atoms, 16 k-points): 62 s on 16 vCPUs (Intel Xeon).", "Together these used 29 vCPU-minutes."]}}